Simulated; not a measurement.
{"formula": "La2FeSi2", "space_group": "C2/m", "property": "magnetic ground state among collinear orders", "method": {"name": "r²SCAN", "program": "dft", "known_error": "On metals of V to Ni other than oxides and halides in our tests, it told rightly whether a magnet has a net moment or is an antiferromagnet in 82 of 96, made strong magnets' net moments 14% too large on average, and gave moments to 13 of 22 that have no magnetic order. Its competing phases and elements may have used any of our builds. Put on one zero, their energies agreed within 0.13 meV per atom in nine of ten, but about one magnetic run in fifty ended in another state."}, "notes": ["The moments are spins alone, and a site's is that within a sphere whose radius is about 0.4 of its atom's shortest bond.", "A label such as La1 counts that element's sites, in the structure's order.", "r²SCAN puts the magnetic metals Cr, Fe and Co too low in energy beside many of their compounds, so one that has been made can seem unstable, most of all where that element is among its competing phases.", "Plain r²SCAN's moments in the antiferromagnetic metals that we tested were about right where the measured ones are large, but 1 to 2 μB too high where those are about 2 μB or less. Plain r²SCAN also gives moments, small or large, to many metals that have no magnetic order."], "caution": "Some of these results are doubtful; see the notes after them.", "values": {"magnetic_order": "antiferromagnetic", "kind_of_order_is_decided_in_this_method": true, "net_moment_μB_per_formula_unit": 0.0, "site_moments_μB": {"La1": [0.06, -0.06], "La2": [0.04, -0.04], "Fe": [2.61, -2.61]}, "list_of_orders": [{"order": "the ground state's order (spins opposed in half of the Fe–Fe pairs at 3.47 Å, none at 5.80 Å, all at 6.67 Å and all at 6.96 Å)", "energy_meV_per_magnetic_atom": -84}, {"order": "spins opposed in half of the Fe–Fe pairs at 3.47 Å, none at 5.80 Å, none at 6.67 Å and all at 6.96 Å", "energy_meV_per_magnetic_atom": -81}, {"order": "spins opposed in half of the Fe–Fe pairs at 3.47 Å, all at 5.80 Å, none at 6.67 Å and all at 6.96 Å", "energy_meV_per_magnetic_atom": -71}, {"order": "spins opposed in half of the Fe–Fe pairs at 3.47 Å, all at 5.80 Å, none at 6.67 Å and none at 6.96 Å", "energy_meV_per_magnetic_atom": -70}, {"order": "spins opposed in all of the Fe–Fe pairs at 3.47 Å, all at 5.80 Å, none at 6.67 Å and all at 6.96 Å", "energy_meV_per_magnetic_atom": -33}, {"order": "parallel spins", "energy_meV_per_magnetic_atom": 0}]}, "structure": {"cell": {"a": 11.662, "b": 4.288, "c": 10.533, "beta": 119.45}, "sites": [["La", "4i", -0.0002, 0, 0.166], ["La", "4i", 0.1897, 0, 0.6006], ["Fe", "4i", 0.284, 0, 0.1329], ["Si", "4i", 0.3228, 0, 0.9279], ["Si", "4i", 0.4943, 0, 0.3755]], "relaxed_in": "r²SCAN", "starting_structure": "a calculated one from the Alexandria database"}, "ground_state": {"method": "r²SCAN", "program": "dft", "energy_above_hull_meV_per_atom": 69}, "notes_on_the_results": {"notes": ["By their coarse meshes of k-points, the list's energies can be several meV off.", "Spins are opposed in half of the Fe–Fe pairs at 3.30 Å and in all at 4.29 Å. The spins form alternating (1 1 −2) layers, 3.3 Å apart.", "This is the lowest state found from 14 collinear starts. The list's distances and energies, per Fe, are from rougher runs with fewer k-points, on the structure relaxed from parallel spins. With the two compared states relaxed and with the full k-points, this state lies 114 meV per Fe below parallel spins. The list leaves out further states, from −68 up.", "By our own fit to the orders' energies, the couplings compete. So a non-collinear order, which this search leaves out, may be lower.", "In its magnetic order, a distortion strains the crystal by up to 0.2% and shifts atoms by up to 0.03 Å, which is averaged out in the structure that is given."]}}